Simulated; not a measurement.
{"material": "amorphous Si₀.₈P₀.₂O₂.₁ on GaN", "family": "amorphous insulators on GaN and silicon carbide", "design": {"channel": "GaN", "host": "Si", "guest": "P", "share": 0.2, "nitrogen": 0}, "what": "one periodic stack of amorphous Si₀.₈P₀.₂O₂.₁ and GaN(0001), with two interfaces", "formula": "Ga120H18N120O93P8Si32", "method": "Quenched from the melt with the learned potential PET-MAD, and partly relaxed in r²SCAN with the channel's inner planes held. The barriers use this stack's line-up, HSE06 edges for the channel, and dielectric-dependent PBE0 edges for the vibrating glass. The channel is two mirrored halves, whose backs are capped with hydrogen and face each other across a gap.", "check_against_measurements": {"summary": "Barriers for holes were compared with 18 photoemission values from three groups, mostly of simple oxides on GaN. A change of insulator within one group's values was 0.63 eV off, against 1.03 eV for predicting no change, but among the metal oxides alone it was hardly better than predicting no change. Barriers for electrons failed the same check (1.6 eV off, no better than no change), and oxynitrides, the interface's own dipole and the other properties are unchecked.", "properties": {"barrier for holes": {"bar": "missed, with an error in a change of 0.63 eV, where 0.5 was allowed and predicting no change gives 1.03", "least_change_taken_as_resolved": "0.65 eV"}}, "failed": {"barrier for electrons": "an error in a change of 1.63 eV, against a bar of 0.50 and 1.60 for predicting no change"}}, "known_limit": "Against 12 measured cases on GaN and SiC, ten of this method's conduction edges were within about 0.8 eV, as often high as low. MgO's was about 3 eV too low, and that of an oxide of Al and Ti 1.5 eV too high. So a change in the barrier for electrons between insulators was no better than predicting none.", "caveats": ["By our own rule, a cell is partly crystallised if its cations' strongest Bragg peak is over half a perfect crystal's. Glassy ones have 0.15 to 0.4 of it, and some lie between.", "The hybrid's gaps of these glasses can miss those of real films by about 2 eV either way. Silica's is 9.9 eV against a measured 8.9 (Afanas'ev and Stesmans, 2000), and MgO's barriers on GaN are 2.3 eV for holes and 0.1 for electrons, against a measured 1.2 and 2.8 (Supardan and colleagues, 2019)."], "against_photoemission": "This very pair wasn't compared. In the check's SiO₂ on GaN, the barrier for holes is within 0.1 eV of the median of 2 series of measurements (whose values span 1.2 eV). This design may miss by another amount.", "quench_ps": 13.8, "partly_crystallised": false, "strongest_bragg_peak_of_the_cations": 0.232, "barriers_ev": {"electrons": 5.003, "holes": 1.068}, "r2scan_gap_at_one_k_point_ev": 0.689, "largest_force_left_ev_angstrom": 0.098, "structure_from_learned_potential": {"lattice_angstrom": [[9.567, 5.524, 0.0], [-9.567, 5.524, 0.0], [0.0, 0.0, 48.56]], "sites_fractional": [["Ga", 0.012, 0.5011, 0.5787], ["Ga", 0.1663, 0.8372, 0.5774], ["Ga", 0.9946, 0.9946, 0.5827], ["Ga", 0.1717, 0.3332, 0.581], ["Ga", 0.3364, 0.6729, 0.5735], ["Ga", 0.3298, 0.1668, 0.5719], ["Ga", 0.5044, 0.5019, 0.5801], ["Ga", 0.6822, 0.8396, 0.5813], ["Ga", 0.5051, 0.005, 0.5714], ["Ga", 0.6694, 0.3297, 0.5812], ["Ga", 0.8367, 0.6622, 0.5762], ["Ga", 0.8348, 0.1654, 0.5763], ["N", 0.1683, 0.6717, 0.5636], ["N", 0.333, 0.002, 0.5631], ["N", 0.1647, 0.1671, 0.5642], ["N", 0.3375, 0.5025, 0.5667], ["N", 0.5075, 0.8352, 0.5631], ["N", 0.5032, 0.3346, 0.5667], ["N", 0.6663, 0.6647, 0.5657], ["N", 0.8377, 0.0022, 0.564], ["N", 0.6719, 0.1732, 0.5633], ["N", 0.838, 0.4923, 0.5657], ["N", 0.0007, 0.8347, 0.5646], ["N", 0.0063, 0.3328, 0.5655], ["Ga", 0.1656, 0.6672, 0.5237], ["Ga", 0.3318, 0.999, 0.5229], ["Ga", 0.1634, 0.1659, 0.5244], ["Ga", 0.3335, 0.4986, 0.525], ["Ga", 0.5024, 0.833, 0.5235], ["Ga", 0.5024, 0.3352, 0.5247], ["Ga", 0.6663, 0.6674, 0.5252], ["Ga", 0.834, 0.9992, 0.5248], ["Ga", 0.6692, 0.1695, 0.5236], ["Ga", 0.8342, 0.4983, 0.5251], ["Ga", 1.0, 0.835, 0.5248], ["Ga", 0.0012, 0.3331, 0.525], ["N", 0.0, 0.5, 0.5111], ["N", 0.1667, 0.8333, 0.5111], ["N", 0.0, 0.0, 0.5111], ["N", 0.1667, 0.3333, 0.5111], ["N", 0.3333, 0.6667, 0.5111], ["N", 0.3333, 0.1667, 0.5111], ["N", 0.5, 0.5, 0.5111], ["N", 0.6667, 0.8333, 0.5111], ["N", 0.5, 0.0, 0.5111], ["N", 0.6667, 0.3333, 0.5111], ["N", 0.8333, 0.6667, 0.5111], ["N", 0.8333, 0.1667, 0.5111], ["Ga", 0.0, 0.5, 0.4708], ["Ga", 0.1667, 0.8333, 0.4708], ["Ga", 0.0, 0.0, 0.4708], ["Ga", 0.1667, 0.3333, 0.4708], ["Ga", 0.3333, 0.6667, 0.4708], ["Ga", 0.3333, 0.1667, 0.4708], ["Ga", 0.5, 0.5, 0.4708], ["Ga", 0.6667, 0.8333, 0.4708], ["Ga", 0.5, 0.0, 0.4708], ["Ga", 0.6667, 0.3333, 0.4708], ["Ga", 0.8333, 0.6667, 0.4708], ["Ga", 0.8333, 0.1667, 0.4708], ["N", 0.1667, 0.6667, 0.4576], ["N", 0.3333, 1.0, 0.4576], ["N", 0.1667, 0.1667, 0.4576], ["N", 0.3333, 0.5, 0.4576], ["N", 0.5, 0.8333, 0.4576], ["N", 0.5, 0.3333, 0.4576], ["N", 0.6667, 0.6667, 0.4576], ["N", 0.8333, 1.0, 0.4576], ["N", 0.6667, 0.1667, 0.4576], ["N", 0.8333, 0.5, 0.4576], ["N", 0.0, 0.8333, 0.4576], ["N", 1.0, 0.3333, 0.4576], ["Ga", 0.1667, 0.6667, 0.4173], ["Ga", 0.3333, 1.0, 0.4173], ["Ga", 0.1667, 0.1667, 0.4173], ["Ga", 0.3333, 0.5, 0.4173], ["Ga", 0.5, 0.8333, 0.4173], ["Ga", 0.5, 0.3333, 0.4173], ["Ga", 0.6667, 0.6667, 0.4173], ["Ga", 0.8333, 1.0, 0.4173], ["Ga", 0.6667, 0.1667, 0.4173], ["Ga", 0.8333, 0.5, 0.4173], ["Ga", 0.0, 0.8333, 0.4173], ["Ga", 1.0, 0.3333, 0.4173], ["N", 0.0, 0.5, 0.4042], ["N", 0.1667, 0.8333, 0.4042], ["N", 0.0, 0.0, 0.4042], ["N", 0.1667, 0.3333, 0.4042], ["N", 0.3333, 0.6667, 0.4042], ["N", 0.3333, 0.1667, 0.4042], ["N", 0.5, 0.5, 0.4042], ["N", 0.6667, 0.8333, 0.4042], ["N", 0.5, 0.0, 0.4042], ["N", 0.6667, 0.3333, 0.4042], ["N", 0.8333, 0.6667, 0.4042], ["N", 0.8333, 0.1667, 0.4042], ["Ga", 0.0, 0.5, 0.3639], ["Ga", 0.1667, 0.8333, 0.3639], ["Ga", 0.0, 0.0, 0.3639], ["Ga", 0.1667, 0.3333, 0.3639], ["Ga", 0.3333, 0.6667, 0.3639], ["Ga", 0.3333, 0.1667, 0.3639], ["Ga", 0.5, 0.5, 0.3639], ["Ga", 0.6667, 0.8333, 0.3639], ["Ga", 0.5, 0.0, 0.3639], ["Ga", 0.6667, 0.3333, 0.3639], ["Ga", 0.8333, 0.6667, 0.3639], ["Ga", 0.8333, 0.1667, 0.3639], ["N", 0.1667, 0.6667, 0.3507], ["N", 0.3333, 1.0, 0.3507], ["N", 0.1667, 0.1667, 0.3507], ["N", 0.3333, 0.5, 0.3507], ["N", 0.5, 0.8333, 0.3507], ["N", 0.5, 0.3333, 0.3507], ["N", 0.6667, 0.6667, 0.3507], ["N", 0.8333, 1.0, 0.3507], ["N", 0.6667, 0.1667, 0.3507], ["N", 0.8333, 0.5, 0.3507], ["N", 0.0, 0.8333, 0.3507], ["N", 1.0, 0.3333, 0.3507], ["H", 0.3333, 1.0, 0.3297], ["H", 0.1667, 0.1667, 0.3297], ["H", 0.3333, 0.5, 0.3297], ["H", 0.5, 0.8333, 0.3297], ["H", 0.6667, 0.6667, 0.3297], ["H", 0.6667, 0.1667, 0.3297], ["H", 0.8333, 0.5, 0.3297], ["H", 0.0, 0.8333, 0.3297], ["H", 1.0, 0.3333, 0.3297], ["Ga", 0.0054, 0.5067, 0.9991], ["Ga", 0.1708, 0.8351, 0.0015], ["Ga", 0.0014, 0.0033, 0.0011], ["Ga", 0.1703, 0.3336, 0.0003], ["Ga", 0.3339, 0.6644, 0.003], ["Ga", 0.3272, 0.1652, 0.9993], ["Ga", 0.5051, 0.5044, 0.9968], ["Ga", 0.6655, 0.8289, 0.0047], ["Ga", 0.5034, 0.9968, 0.0012], ["Ga", 0.6614, 0.3302, 0.9968], ["Ga", 0.8412, 0.6721, 0.9987], ["Ga", 0.8349, 0.1683, 0.0076], ["N", 0.1668, 0.6665, 0.0153], ["N", 0.3398, 0.0037, 0.0127], ["N", 0.163, 0.1666, 0.015], ["N", 0.3383, 0.4994, 0.0131], ["N", 0.4996, 0.831, 0.0151], ["N", 0.4981, 0.3335, 0.0112], ["N", 0.6721, 0.6632, 0.0138], ["N", 0.8324, 0.0006, 0.0152], ["N", 0.667, 0.1687, 0.0132], ["N", 0.832, 0.4972, 0.0105], ["N", 0.0056, 0.8391, 0.0136], ["N", 0.0023, 0.3378, 0.0124], ["Ga", 0.1664, 0.6666, 0.0544], ["Ga", 0.3339, 0.001, 0.0533], ["Ga", 0.1664, 0.1665, 0.0541], ["Ga", 0.3351, 0.4996, 0.0533], ["Ga", 0.4994, 0.833, 0.0547], ["Ga", 0.4995, 0.3339, 0.0521], ["Ga", 0.667, 0.6639, 0.0536], ["Ga", 0.834, 0.9991, 0.0552], ["Ga", 0.665, 0.1676, 0.0541], ["Ga", 0.8328, 0.4994, 0.0522], ["Ga", 0.0005, 0.8338, 0.0536], ["Ga", 0.0029, 0.3364, 0.054], ["N", 0.0, 0.5, 0.0667], ["N", 0.1667, 0.8333, 0.0667], ["N", 0.0, 0.0, 0.0667], ["N", 0.1667, 0.3333, 0.0667], ["N", 0.3333, 0.6667, 0.0667], ["N", 0.3333, 0.1667, 0.0667], ["N", 0.5, 0.5, 0.0667], ["N", 0.6667, 0.8333, 0.0667], ["N", 0.5, 0.0, 0.0667], ["N", 0.6667, 0.3333, 0.0667], ["N", 0.8333, 0.6667, 0.0667], ["N", 0.8333, 0.1667, 0.0667], ["Ga", 0.0, 0.5, 0.107], ["Ga", 0.1667, 0.8333, 0.107], ["Ga", 0.0, 0.0, 0.107], ["Ga", 0.1667, 0.3333, 0.107], ["Ga", 0.3333, 0.6667, 0.107], ["Ga", 0.3333, 0.1667, 0.107], ["Ga", 0.5, 0.5, 0.107], ["Ga", 0.6667, 0.8333, 0.107], ["Ga", 0.5, 0.0, 0.107], ["Ga", 0.6667, 0.3333, 0.107], ["Ga", 0.8333, 0.6667, 0.107], ["Ga", 0.8333, 0.1667, 0.107], ["N", 0.1667, 0.6667, 0.1202], ["N", 0.3333, 1.0, 0.1202], ["N", 0.1667, 0.1667, 0.1202], ["N", 0.3333, 0.5, 0.1202], ["N", 0.5, 0.8333, 0.1202], ["N", 0.5, 0.3333, 0.1202], ["N", 0.6667, 0.6667, 0.1202], ["N", 0.8333, 1.0, 0.1202], ["N", 0.6667, 0.1667, 0.1202], ["N", 0.8333, 0.5, 0.1202], ["N", 0.0, 0.8333, 0.1202], ["N", 1.0, 0.3333, 0.1202], ["Ga", 0.1667, 0.6667, 0.1605], ["Ga", 0.3333, 1.0, 0.1605], ["Ga", 0.1667, 0.1667, 0.1605], ["Ga", 0.3333, 0.5, 0.1605], ["Ga", 0.5, 0.8333, 0.1605], ["Ga", 0.5, 0.3333, 0.1605], ["Ga", 0.6667, 0.6667, 0.1605], ["Ga", 0.8333, 1.0, 0.1605], ["Ga", 0.6667, 0.1667, 0.1605], ["Ga", 0.8333, 0.5, 0.1605], ["Ga", 0.0, 0.8333, 0.1605], ["Ga", 1.0, 0.3333, 0.1605], ["N", 0.0, 0.5, 0.1736], ["N", 0.1667, 0.8333, 0.1736], ["N", 0.0, 0.0, 0.1736], ["N", 0.1667, 0.3333, 0.1736], ["N", 0.3333, 0.6667, 0.1736], ["N", 0.3333, 0.1667, 0.1736], ["N", 0.5, 0.5, 0.1736], ["N", 0.6667, 0.8333, 0.1736], ["N", 0.5, 0.0, 0.1736], ["N", 0.6667, 0.3333, 0.1736], ["N", 0.8333, 0.6667, 0.1736], ["N", 0.8333, 0.1667, 0.1736], ["Ga", 0.0, 0.5, 0.2139], ["Ga", 0.1667, 0.8333, 0.2139], ["Ga", 0.0, 0.0, 0.2139], ["Ga", 0.1667, 0.3333, 0.2139], ["Ga", 0.3333, 0.6667, 0.2139], ["Ga", 0.3333, 0.1667, 0.2139], ["Ga", 0.5, 0.5, 0.2139], ["Ga", 0.6667, 0.8333, 0.2139], ["Ga", 0.5, 0.0, 0.2139], ["Ga", 0.6667, 0.3333, 0.2139], ["Ga", 0.8333, 0.6667, 0.2139], ["Ga", 0.8333, 0.1667, 0.2139], ["N", 0.1667, 0.6667, 0.2271], ["N", 0.3333, 1.0, 0.2271], ["N", 0.1667, 0.1667, 0.2271], ["N", 0.3333, 0.5, 0.2271], ["N", 0.5, 0.8333, 0.2271], ["N", 0.5, 0.3333, 0.2271], ["N", 0.6667, 0.6667, 0.2271], ["N", 0.8333, 1.0, 0.2271], ["N", 0.6667, 0.1667, 0.2271], ["N", 0.8333, 0.5, 0.2271], ["N", 0.0, 0.8333, 0.2271], ["N", 1.0, 0.3333, 0.2271], ["H", 0.3333, 1.0, 0.2481], ["H", 0.1667, 0.1667, 0.2481], ["H", 0.3333, 0.5, 0.2481], ["H", 0.5, 0.8333, 0.2481], ["H", 0.6667, 0.6667, 0.2481], ["H", 0.6667, 0.1667, 0.2481], ["H", 0.8333, 0.5, 0.2481], ["H", 0.0, 0.8333, 0.2481], ["H", 1.0, 0.3333, 0.2481], ["O", 0.0646, 0.5469, 0.8642], ["O", 0.2135, 0.9348, 0.6687], ["P", 0.4765, 0.869, 0.6221], ["O", 0.6233, 0.0178, 0.8718], ["Si", 0.9415, 0.7655, 0.9326], ["Si", 0.7826, 0.5084, 0.9001], ["O", 0.4975, 0.2251, 0.9092], ["O", 0.5169, 0.2008, 0.7265], ["O", 0.0993, 0.4839, 0.7329], ["O", 0.9988, 0.1974, 0.6513], ["Si", 0.4148, 0.6198, 0.6782], ["Si", 0.1067, 0.0247, 0.9028], ["O", 0.8534, 0.3273, 0.6454], ["Si", 0.2235, 0.2309, 0.9458], ["Si", 0.8487, 0.1756, 0.643], ["O", 0.45, 0.5578, 0.905], ["Si", 0.3598, 0.1106, 0.7392], ["O", 0.7512, 0.9937, 0.9332], ["O", 0.9012, 0.0116, 0.7787], ["Si", 0.5043, 0.4896, 0.9284], ["O", 0.2501, 0.0799, 0.7138], ["O", 0.1298, 0.6843, 0.6531], ["Si", 0.7119, 0.3402, 0.6485], ["O", 0.9771, 0.9544, 0.882], ["Si", 0.4779, 0.0078, 0.8627], ["O", 0.9157, 0.7674, 0.7865], ["O", 0.8589, 0.3339, 0.8401], ["O", 0.7329, 0.0459, 0.6634], ["O", 0.918, 0.6471, 0.9112], ["Si", 0.2189, 0.5709, 0.8573], ["Si", 0.1271, 0.1885, 0.6362], ["O", 0.1093, 0.1458, 0.922], ["O", 0.3313, 0.7357, 0.6131], ["O", 0.1674, 0.3168, 0.9636], ["O", 0.3334, 0.6906, 0.8779], ["O", 0.364, 0.9302, 0.8886], ["O", 0.3704, 0.3344, 0.9313], ["Si", 0.3504, 0.7925, 0.902], ["P", 0.1988, 0.6794, 0.9541], ["O", 0.0584, 0.55, 0.9617], ["O", 0.2952, 0.2512, 0.8118], ["O", 0.0834, 0.0565, 0.6166], ["P", 0.5541, 0.6406, 0.8206], ["O", 0.5867, 0.7944, 0.8185], ["Si", 0.8755, 0.1989, 0.8341], ["O", 0.249, 0.0932, 0.8859], ["O", 0.2159, 0.3269, 0.6174], ["O", 0.9926, 0.2394, 0.8105], ["O", 0.172, 0.8601, 0.6145], ["O", 0.8324, 0.8592, 0.6077], ["O", 0.5057, 0.6009, 0.8517], ["O", 0.6779, 0.8111, 0.9674], ["O", 0.4865, 0.523, 0.6709], ["O", 0.9682, 0.8096, 0.6515], ["O", 0.8064, 0.5071, 0.8674], ["Si", 0.8427, 0.7566, 0.6297], ["Si", 0.3024, 0.6064, 0.7946], ["P", 0.8005, 0.9012, 0.9491], ["O", 0.3453, 0.205, 0.7629], ["O", 0.5404, 0.5418, 0.9601], ["O", 0.1361, 0.0193, 0.7875], ["Si", 0.0133, 0.4417, 0.7631], ["O", 0.7323, 0.8828, 0.859], ["P", 0.2611, 0.5845, 0.7327], ["O", 0.733, 0.068, 0.8228], ["O", 0.2434, 0.4423, 0.8665], ["O", 0.4573, 0.8882, 0.6528], ["O", 0.8366, 0.6271, 0.6133], ["O", 0.7002, 0.6974, 0.6492], ["O", 0.5634, 0.9787, 0.966], ["Si", 0.4097, 0.2076, 0.8811], ["O", 0.2097, 0.1765, 0.6636], ["O", 0.6634, 0.6088, 0.8134], ["Si", 0.2824, 0.8143, 0.7634], ["O", 0.1357, 0.5001, 0.7858], ["O", 0.622, 0.2821, 0.9604], ["O", 0.5852, 0.8284, 0.6164], ["O", 0.8043, 0.1219, 0.6124], ["O", 0.9527, 0.597, 0.82], ["P", 0.2355, 0.1839, 0.7857], ["O", 0.8205, 0.8147, 0.9272], ["Si", 0.2002, 0.6156, 0.6346], ["O", 0.4189, 0.5599, 0.8022], ["Si", 0.2677, 0.0898, 0.68], ["O", 0.2106, 0.8152, 0.9654], ["O", 0.6301, 0.1115, 0.9226], ["O", 0.9254, 0.2712, 0.7619], ["Si", 0.1198, 0.8244, 0.6455], ["O", 0.0982, 0.5063, 0.6126], ["O", 0.1332, 0.7579, 0.7777], ["P", 0.5923, 0.5397, 0.6476], ["O", 0.3457, 0.9731, 0.7539], ["O", 0.1422, 0.2338, 0.7699], ["O", 0.4345, 0.1675, 0.675], ["O", 0.4712, 0.1489, 0.8578], ["O", 0.3161, 0.5604, 0.7052], ["O", 0.9099, 0.7101, 0.9637], ["Si", 0.898, 0.9802, 0.8566], ["O", 0.6872, 0.2778, 0.6803], ["Si", 0.4043, 0.4869, 0.8739], ["Si", 0.6293, 0.2582, 0.9278], ["O", 0.4273, 0.3547, 0.8725], ["O", 0.2756, 0.7328, 0.7333], ["O", 0.6388, 0.297, 0.6188], ["O", 0.5214, 0.4964, 0.6199], ["O", 0.9346, 0.9958, 0.9646], ["O", 0.2509, 0.1252, 0.9651], ["O", 0.3032, 0.5875, 0.654], ["O", 0.087, 0.901, 0.9242], ["O", 0.3674, 0.7691, 0.7835], ["Si", 0.5486, 0.1677, 0.6958], ["O", 0.9536, 0.945, 0.8281], ["O", 0.5417, 0.778, 0.6852], ["O", 0.3376, 0.5631, 0.7557], ["O", 0.3205, 0.6631, 0.965], ["O", 0.4929, 0.845, 0.9218], ["O", 0.4913, 0.9991, 0.6093], ["Si", 0.9808, 0.1825, 0.7797], ["O", 0.463, 0.9133, 0.8362], ["O", 0.2592, 0.6213, 0.8266], ["O", 0.5447, 0.0175, 0.699], ["O", 0.7755, 0.3717, 0.9143], ["O", 0.9213, 0.5182, 0.7684], ["O", 0.6704, 0.4647, 0.6573], ["P", 0.6013, 0.9787, 0.9361], ["Si", 0.6266, 0.9279, 0.8412], ["Si", 0.9745, 0.6577, 0.7888], ["O", 0.6468, 0.5074, 0.9138], ["Si", 0.5829, 0.937, 0.6761], ["O", 0.2167, 0.7014, 0.9227], ["Si", 0.9671, 0.9274, 0.7956], ["Si", 0.9198, 0.4976, 0.8469], ["O", 0.9349, 0.1436, 0.859]]}, "structure_after_r2scan": {"lattice_angstrom": [[9.567, 5.524, 0.0], [-9.567, 5.524, 0.0], [0.0, 0.0, 48.56]], "sites_fractional": [["Ga", 0.0084, 0.4996, 0.5785], ["Ga", 0.1641, 0.8359, 0.5779], ["Ga", 0.991, 0.9925, 0.5826], ["Ga", 0.1681, 0.331, 0.5808], ["Ga", 0.3335, 0.6716, 0.5738], ["Ga", 0.3278, 0.1652, 0.5725], ["Ga", 0.5015, 0.5, 0.5798], ["Ga", 0.679, 0.8375, 0.5815], ["Ga", 0.5034, 0.0039, 0.5718], ["Ga", 0.6665, 0.3284, 0.581], ["Ga", 0.8338, 0.6608, 0.5762], ["Ga", 0.8326, 0.1638, 0.5764], ["N", 0.166, 0.6707, 0.5636], ["N", 0.3311, 0.0005, 0.5634], ["N", 0.1632, 0.1658, 0.5643], ["N", 0.3347, 0.5012, 0.5666], ["N", 0.5049, 0.834, 0.5632], ["N", 0.5008, 0.3333, 0.5663], ["N", 0.6636, 0.6631, 0.5655], ["N", 0.8348, 0.0002, 0.5639], ["N", 0.6696, 0.1716, 0.5633], ["N", 0.8352, 0.4909, 0.5655], ["N", 0.9987, 0.8332, 0.5646], ["N", 0.0036, 0.3316, 0.5654], ["Ga", 0.1653, 0.6672, 0.5239], ["Ga", 0.3317, 0.9989, 0.5232], ["Ga", 0.1635, 0.1659, 0.5246], ["Ga", 0.3332, 0.4986, 0.5251], ["Ga", 0.5023, 0.8329, 0.5237], ["Ga", 0.5019, 0.3348, 0.5247], ["Ga", 0.6659, 0.6673, 0.5252], ["Ga", 0.8338, 0.9991, 0.5248], ["Ga", 0.669, 0.1693, 0.5238], ["Ga", 0.8338, 0.4981, 0.5251], ["Ga", 0.9999, 0.8349, 0.5249], ["Ga", 0.0008, 0.3329, 0.5251], ["N", 0.0, 0.5, 0.5111], ["N", 0.1667, 0.8333, 0.5111], ["N", 0.0, 0.0, 0.5111], ["N", 0.1667, 0.3333, 0.5111], ["N", 0.3333, 0.6667, 0.5111], ["N", 0.3333, 0.1667, 0.5111], ["N", 0.5, 0.5, 0.5111], ["N", 0.6667, 0.8333, 0.5111], ["N", 0.5, 0.0, 0.5111], ["N", 0.6667, 0.3333, 0.5111], ["N", 0.8333, 0.6667, 0.5111], ["N", 0.8333, 0.1667, 0.5111], ["Ga", 0.0, 0.5, 0.4708], ["Ga", 0.1667, 0.8333, 0.4708], ["Ga", 0.0, 0.0, 0.4708], ["Ga", 0.1667, 0.3333, 0.4708], ["Ga", 0.3333, 0.6667, 0.4708], ["Ga", 0.3333, 0.1667, 0.4708], ["Ga", 0.5, 0.5, 0.4708], ["Ga", 0.6667, 0.8333, 0.4708], ["Ga", 0.5, 0.0, 0.4708], ["Ga", 0.6667, 0.3333, 0.4708], ["Ga", 0.8333, 0.6667, 0.4708], ["Ga", 0.8333, 0.1667, 0.4708], ["N", 0.1667, 0.6667, 0.4576], ["N", 0.3333, 1.0, 0.4576], ["N", 0.1667, 0.1667, 0.4576], ["N", 0.3333, 0.5, 0.4576], ["N", 0.5, 0.8333, 0.4576], ["N", 0.5, 0.3333, 0.4576], ["N", 0.6667, 0.6667, 0.4576], ["N", 0.8333, 1.0, 0.4576], ["N", 0.6667, 0.1667, 0.4576], ["N", 0.8333, 0.5, 0.4576], ["N", 0.0, 0.8333, 0.4576], ["N", 1.0, 0.3333, 0.4576], ["Ga", 0.1667, 0.6667, 0.4173], ["Ga", 0.3333, 1.0, 0.4173], ["Ga", 0.1667, 0.1667, 0.4173], ["Ga", 0.3333, 0.5, 0.4173], ["Ga", 0.5, 0.8333, 0.4173], ["Ga", 0.5, 0.3333, 0.4173], ["Ga", 0.6667, 0.6667, 0.4173], ["Ga", 0.8333, 1.0, 0.4173], ["Ga", 0.6667, 0.1667, 0.4173], ["Ga", 0.8333, 0.5, 0.4173], ["Ga", 0.0, 0.8333, 0.4173], ["Ga", 1.0, 0.3333, 0.4173], ["N", 0.0, 0.5, 0.4042], ["N", 0.1667, 0.8333, 0.4042], ["N", 0.0, 0.0, 0.4042], ["N", 0.1667, 0.3333, 0.4042], ["N", 0.3333, 0.6667, 0.4042], ["N", 0.3333, 0.1667, 0.4042], ["N", 0.5, 0.5, 0.4042], ["N", 0.6667, 0.8333, 0.4042], ["N", 0.5, 0.0, 0.4042], ["N", 0.6667, 0.3333, 0.4042], ["N", 0.8333, 0.6667, 0.4042], ["N", 0.8333, 0.1667, 0.4042], ["Ga", 0.0, 0.5, 0.3639], ["Ga", 0.1667, 0.8333, 0.3639], ["Ga", 0.0, 0.0, 0.3639], ["Ga", 0.1667, 0.3333, 0.3639], ["Ga", 0.3333, 0.6667, 0.3639], ["Ga", 0.3333, 0.1667, 0.3639], ["Ga", 0.5, 0.5, 0.3639], ["Ga", 0.6667, 0.8333, 0.3639], ["Ga", 0.5, 0.0, 0.3639], ["Ga", 0.6667, 0.3333, 0.3639], ["Ga", 0.8333, 0.6667, 0.3639], ["Ga", 0.8333, 0.1667, 0.3639], ["N", 0.1667, 0.6667, 0.3507], ["N", 0.3333, 1.0, 0.3507], ["N", 0.1667, 0.1667, 0.3507], ["N", 0.3333, 0.5, 0.3507], ["N", 0.5, 0.8333, 0.3507], ["N", 0.5, 0.3333, 0.3507], ["N", 0.6667, 0.6667, 0.3507], ["N", 0.8333, 1.0, 0.3507], ["N", 0.6667, 0.1667, 0.3507], ["N", 0.8333, 0.5, 0.3507], ["N", 0.0, 0.8333, 0.3507], ["N", 1.0, 0.3333, 0.3507], ["H", 0.3333, 1.0, 0.3297], ["H", 0.1667, 0.1667, 0.3297], ["H", 0.3333, 0.5, 0.3297], ["H", 0.5, 0.8333, 0.3297], ["H", 0.6667, 0.6667, 0.3297], ["H", 0.6667, 0.1667, 0.3297], ["H", 0.8333, 0.5, 0.3297], ["H", 0.0, 0.8333, 0.3297], ["H", 1.0, 0.3333, 0.3297], ["Ga", 0.004, 0.5069, 0.9988], ["Ga", 0.1696, 0.8353, 0.0011], ["Ga", 0.9996, 0.003, 0.0002], ["Ga", 0.1689, 0.3331, 0.9998], ["Ga", 0.3326, 0.6644, 0.0025], ["Ga", 0.3259, 0.1653, 0.9986], ["Ga", 0.5038, 0.5043, 0.9962], ["Ga", 0.6643, 0.8291, 0.0041], ["Ga", 0.5023, 0.997, 0.0006], ["Ga", 0.6594, 0.3295, 0.9965], ["Ga", 0.8394, 0.6717, 0.9981], ["Ga", 0.8337, 0.168, 0.0068], ["N", 0.166, 0.6668, 0.0151], ["N", 0.3386, 0.0038, 0.0124], ["N", 0.1614, 0.1657, 0.0147], ["N", 0.3371, 0.4995, 0.0129], ["N", 0.4985, 0.831, 0.0148], ["N", 0.4966, 0.3335, 0.011], ["N", 0.6707, 0.6633, 0.0135], ["N", 0.8313, 0.0004, 0.015], ["N", 0.6659, 0.1684, 0.0131], ["N", 0.8307, 0.4973, 0.0103], ["N", 0.0042, 0.8388, 0.0132], ["N", 0.0012, 0.3381, 0.0124], ["Ga", 0.1664, 0.6667, 0.0542], ["Ga", 0.3338, 0.0011, 0.053], ["Ga", 0.1661, 0.1663, 0.0538], ["Ga", 0.335, 0.4996, 0.053], ["Ga", 0.4992, 0.8329, 0.0544], ["Ga", 0.4991, 0.3338, 0.0519], ["Ga", 0.6669, 0.6639, 0.0533], ["Ga", 0.8339, 0.9992, 0.0549], ["Ga", 0.6649, 0.1676, 0.0539], ["Ga", 0.8325, 0.4995, 0.0519], ["Ga", 0.0004, 0.834, 0.0533], ["Ga", 0.0027, 0.3364, 0.0537], ["N", 0.0, 0.5, 0.0667], ["N", 0.1667, 0.8333, 0.0667], ["N", 0.0, 0.0, 0.0667], ["N", 0.1667, 0.3333, 0.0667], ["N", 0.3333, 0.6667, 0.0667], ["N", 0.3333, 0.1667, 0.0667], ["N", 0.5, 0.5, 0.0667], ["N", 0.6667, 0.8333, 0.0667], ["N", 0.5, 0.0, 0.0667], ["N", 0.6667, 0.3333, 0.0667], ["N", 0.8333, 0.6667, 0.0667], ["N", 0.8333, 0.1667, 0.0667], ["Ga", 0.0, 0.5, 0.107], ["Ga", 0.1667, 0.8333, 0.107], ["Ga", 0.0, 0.0, 0.107], ["Ga", 0.1667, 0.3333, 0.107], ["Ga", 0.3333, 0.6667, 0.107], ["Ga", 0.3333, 0.1667, 0.107], ["Ga", 0.5, 0.5, 0.107], ["Ga", 0.6667, 0.8333, 0.107], ["Ga", 0.5, 0.0, 0.107], ["Ga", 0.6667, 0.3333, 0.107], ["Ga", 0.8333, 0.6667, 0.107], ["Ga", 0.8333, 0.1667, 0.107], ["N", 0.1667, 0.6667, 0.1202], ["N", 0.3333, 1.0, 0.1202], ["N", 0.1667, 0.1667, 0.1202], ["N", 0.3333, 0.5, 0.1202], ["N", 0.5, 0.8333, 0.1202], ["N", 0.5, 0.3333, 0.1202], ["N", 0.6667, 0.6667, 0.1202], ["N", 0.8333, 1.0, 0.1202], ["N", 0.6667, 0.1667, 0.1202], ["N", 0.8333, 0.5, 0.1202], ["N", 0.0, 0.8333, 0.1202], ["N", 1.0, 0.3333, 0.1202], ["Ga", 0.1667, 0.6667, 0.1605], ["Ga", 0.3333, 1.0, 0.1605], ["Ga", 0.1667, 0.1667, 0.1605], ["Ga", 0.3333, 0.5, 0.1605], ["Ga", 0.5, 0.8333, 0.1605], ["Ga", 0.5, 0.3333, 0.1605], ["Ga", 0.6667, 0.6667, 0.1605], ["Ga", 0.8333, 1.0, 0.1605], ["Ga", 0.6667, 0.1667, 0.1605], ["Ga", 0.8333, 0.5, 0.1605], ["Ga", 0.0, 0.8333, 0.1605], ["Ga", 1.0, 0.3333, 0.1605], ["N", 0.0, 0.5, 0.1736], ["N", 0.1667, 0.8333, 0.1736], ["N", 0.0, 0.0, 0.1736], ["N", 0.1667, 0.3333, 0.1736], ["N", 0.3333, 0.6667, 0.1736], ["N", 0.3333, 0.1667, 0.1736], ["N", 0.5, 0.5, 0.1736], ["N", 0.6667, 0.8333, 0.1736], ["N", 0.5, 0.0, 0.1736], ["N", 0.6667, 0.3333, 0.1736], ["N", 0.8333, 0.6667, 0.1736], ["N", 0.8333, 0.1667, 0.1736], ["Ga", 0.0, 0.5, 0.2139], ["Ga", 0.1667, 0.8333, 0.2139], ["Ga", 0.0, 0.0, 0.2139], ["Ga", 0.1667, 0.3333, 0.2139], ["Ga", 0.3333, 0.6667, 0.2139], ["Ga", 0.3333, 0.1667, 0.2139], ["Ga", 0.5, 0.5, 0.2139], ["Ga", 0.6667, 0.8333, 0.2139], ["Ga", 0.5, 0.0, 0.2139], ["Ga", 0.6667, 0.3333, 0.2139], ["Ga", 0.8333, 0.6667, 0.2139], ["Ga", 0.8333, 0.1667, 0.2139], ["N", 0.1667, 0.6667, 0.2271], ["N", 0.3333, 1.0, 0.2271], ["N", 0.1667, 0.1667, 0.2271], ["N", 0.3333, 0.5, 0.2271], ["N", 0.5, 0.8333, 0.2271], ["N", 0.5, 0.3333, 0.2271], ["N", 0.6667, 0.6667, 0.2271], ["N", 0.8333, 1.0, 0.2271], ["N", 0.6667, 0.1667, 0.2271], ["N", 0.8333, 0.5, 0.2271], ["N", 0.0, 0.8333, 0.2271], ["N", 1.0, 0.3333, 0.2271], ["H", 0.3333, 1.0, 0.2481], ["H", 0.1667, 0.1667, 0.2481], ["H", 0.3333, 0.5, 0.2481], ["H", 0.5, 0.8333, 0.2481], ["H", 0.6667, 0.6667, 0.2481], ["H", 0.6667, 0.1667, 0.2481], ["H", 0.8333, 0.5, 0.2481], ["H", 0.0, 0.8333, 0.2481], ["H", 1.0, 0.3333, 0.2481], ["O", 0.0564, 0.544, 0.8639], ["O", 0.2007, 0.9326, 0.6696], ["P", 0.4699, 0.8645, 0.6225], ["O", 0.6168, 0.0166, 0.8715], ["Si", 0.9356, 0.7639, 0.9318], ["Si", 0.7756, 0.5064, 0.8993], ["O", 0.4877, 0.2231, 0.9098], ["O", 0.5092, 0.1967, 0.7264], ["O", 0.0897, 0.4785, 0.7323], ["O", 0.9897, 0.192, 0.6517], ["Si", 0.4046, 0.6117, 0.6779], ["Si", 0.0995, 0.0229, 0.902], ["O", 0.8433, 0.3201, 0.6449], ["Si", 0.2171, 0.2302, 0.9451], ["Si", 0.8392, 0.1684, 0.6431], ["O", 0.4466, 0.5612, 0.9044], ["Si", 0.3523, 0.1077, 0.7394], ["O", 0.7447, 0.9907, 0.9322], ["O", 0.8959, 0.0049, 0.7781], ["Si", 0.4979, 0.4898, 0.9276], ["O", 0.2434, 0.0849, 0.7142], ["O", 0.1243, 0.6836, 0.6531], ["Si", 0.7011, 0.3316, 0.6482], ["O", 0.9694, 0.9511, 0.8815], ["Si", 0.4721, 0.0081, 0.8625], ["O", 0.9078, 0.7598, 0.7857], ["O", 0.8526, 0.3305, 0.8395], ["O", 0.7215, 0.0375, 0.6627], ["O", 0.9113, 0.6447, 0.9106], ["Si", 0.2108, 0.5688, 0.8569], ["Si", 0.1193, 0.1867, 0.6366], ["O", 0.1019, 0.1427, 0.9217], ["O", 0.3235, 0.7337, 0.6128], ["O", 0.1596, 0.3135, 0.9633], ["O", 0.3261, 0.6907, 0.8772], ["O", 0.3571, 0.9304, 0.8885], ["O", 0.3612, 0.3363, 0.9302], ["Si", 0.3438, 0.7922, 0.9013], ["P", 0.195, 0.6791, 0.9537], ["O", 0.0546, 0.55, 0.9614], ["O", 0.2859, 0.2396, 0.8132], ["O", 0.0764, 0.0558, 0.6166], ["P", 0.5458, 0.6406, 0.8199], ["O", 0.5741, 0.7927, 0.8179], ["Si", 0.8678, 0.1948, 0.8335], ["O", 0.2421, 0.0925, 0.8853], ["O", 0.2057, 0.3246, 0.6174], ["O", 0.9841, 0.2342, 0.8098], ["O", 0.1661, 0.8604, 0.6149], ["O", 0.8262, 0.8537, 0.6074], ["O", 0.4978, 0.5998, 0.8511], ["O", 0.6738, 0.8099, 0.9669], ["O", 0.4747, 0.5138, 0.6701], ["O", 0.9588, 0.8036, 0.6514], ["O", 0.7986, 0.5039, 0.8667], ["Si", 0.8339, 0.7503, 0.6297], ["Si", 0.2926, 0.6015, 0.7943], ["P", 0.7955, 0.9002, 0.9484], ["O", 0.3406, 0.1977, 0.7643], ["O", 0.5342, 0.5386, 0.9595], ["O", 0.129, 0.01, 0.7878], ["Si", 0.0046, 0.4333, 0.7626], ["O", 0.7228, 0.8789, 0.8582], ["P", 0.252, 0.5765, 0.7321], ["O", 0.7249, 0.065, 0.8221], ["O", 0.2365, 0.4414, 0.8665], ["O", 0.4476, 0.8825, 0.653], ["O", 0.8296, 0.622, 0.613], ["O", 0.6903, 0.6892, 0.6486], ["O", 0.5623, 0.9789, 0.9656], ["Si", 0.4034, 0.2077, 0.881], ["O", 0.2055, 0.1767, 0.6633], ["O", 0.6572, 0.6126, 0.8125], ["Si", 0.2721, 0.8064, 0.7617], ["O", 0.1271, 0.4929, 0.7852], ["O", 0.617, 0.2799, 0.9603], ["O", 0.5762, 0.821, 0.6166], ["O", 0.8004, 0.1161, 0.6122], ["O", 0.946, 0.5922, 0.8193], ["P", 0.2287, 0.1746, 0.7868], ["O", 0.8149, 0.8134, 0.9265], ["Si", 0.1926, 0.6135, 0.6346], ["O", 0.4101, 0.5564, 0.8018], ["Si", 0.26, 0.089, 0.6806], ["O", 0.2074, 0.8153, 0.9649], ["O", 0.6228, 0.1101, 0.9221], ["O", 0.9215, 0.2627, 0.7607], ["Si", 0.1126, 0.823, 0.646], ["O", 0.0894, 0.5057, 0.6126], ["O", 0.1206, 0.7463, 0.7752], ["P", 0.5823, 0.5319, 0.6472], ["O", 0.3334, 0.9645, 0.752], ["O", 0.1382, 0.2266, 0.7707], ["O", 0.4256, 0.159, 0.6749], ["O", 0.4689, 0.1515, 0.8582], ["O", 0.3028, 0.5496, 0.7042], ["O", 0.9053, 0.7098, 0.963], ["Si", 0.8884, 0.9746, 0.856], ["O", 0.6771, 0.2683, 0.6798], ["Si", 0.3983, 0.4873, 0.8734], ["Si", 0.6214, 0.2564, 0.9276], ["O", 0.4218, 0.3552, 0.8726], ["O", 0.2701, 0.7262, 0.7318], ["O", 0.6303, 0.2907, 0.6181], ["O", 0.5136, 0.4897, 0.6193], ["O", 0.9291, 0.9953, 0.964], ["O", 0.2498, 0.1281, 0.9645], ["O", 0.2965, 0.5837, 0.6531], ["O", 0.0811, 0.8994, 0.9235], ["O", 0.3559, 0.7625, 0.7824], ["Si", 0.5396, 0.1603, 0.696], ["O", 0.9439, 0.9377, 0.8278], ["O", 0.5324, 0.7695, 0.6847], ["O", 0.3287, 0.5544, 0.7547], ["O", 0.3166, 0.6625, 0.9646], ["O", 0.486, 0.844, 0.9214], ["O", 0.488, 0.9956, 0.6095], ["Si", 0.9756, 0.1758, 0.7794], ["O", 0.4547, 0.9148, 0.8358], ["O", 0.2494, 0.6182, 0.8262], ["O", 0.5357, 0.0103, 0.6992], ["O", 0.7672, 0.3697, 0.9138], ["O", 0.9094, 0.5066, 0.768], ["O", 0.6596, 0.456, 0.6569], ["P", 0.5956, 0.9776, 0.9355], ["Si", 0.6173, 0.9262, 0.8407], ["Si", 0.9648, 0.6488, 0.7877], ["O", 0.6402, 0.5065, 0.913], ["Si", 0.5734, 0.9294, 0.6764], ["O", 0.211, 0.6993, 0.9223], ["Si", 0.9591, 0.9191, 0.7953], ["Si", 0.9123, 0.4937, 0.8464], ["O", 0.9268, 0.1384, 0.8581]]}, "definitions": "The barrier for holes is the channel's valence edge less the insulator's, and that for electrons is the insulator's conduction edge less the channel's. By our own rule, the glass's valence edge passes over one filled level for every 20 anions, which in oxides usually puts it 0.2 to 0.7 eV under the highest, and with nitrogen can put it further. Its conduction edge passes over up to as many empty levels that are spread over fewer than ten atoms.", "run_times": ["r²SCAN and HSE06 on the channel's crystal (4 atoms): 11 s on 16 vCPUs (Intel Xeon).", "melt, quench and vibrations of the glass with PET-MAD, 6 runs (124 atoms): 1,257 to 6,115 s each on 4 vCPUs (AMD EPYC, Intel Xeon).", "r²SCAN relaxation of the glass in the DFT code, 6 runs (124 atoms): 129 to 330 s each on 16 vCPUs (AMD EPYC, Intel Xeon).", "levels of the glass in the DFT code, once with HSE06 and twice with dielectric-dependent PBE0, 6 runs (124 atoms): 301 to 378 s each on 16 vCPUs (AMD EPYC).", "melt and quench of the insulator on the channel with PET-MAD, 10 runs (301 atoms): 1,479 to 1,804 s each on 16 vCPUs (AMD EPYC).", "r²SCAN relaxation of the stack in the DFT code, 10 runs (391 atoms): 347 to 816 s each on 16 vCPUs (AMD EPYC, Intel Xeon)."]}